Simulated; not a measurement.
{"formula": "ScHO", "space_group": "F-43m", "property": "spin–orbit splittings at the band edges", "method": {"name": "r²SCAN with spin–orbit coupling", "program": "dft", "known_error": "In our tests on 11 semiconductors with no atom heavier than tellurium, r²SCAN's split-off energies were typically 5% under the measured ones (in Carrier and Wei, arXiv:cond-mat/0403409), while its gaps are usually too narrow, and its spin splittings have had only one test against measurement (Sakano et al., arXiv:1205.3005)."}, "notes": ["The bands, and so the gap, were made self-consistent with spin–orbit coupling, with no atom moved.", "Coordinates of k are in the reciprocal axes of the conventional cell.", "The remaining notes are on the crystal's structure and ground state.", "The gap in r²SCAN is typically 20 to 30% too narrow, by our tests."], "structure": {"cell": {"a": 4.893}, "sites": [["Sc", "4a", 0, 0, 0], ["O", "4c", 0.25, 0.25, 0.25], ["H", "4d", 0.75, 0.75, 0.75]], "relaxed_in": "r²SCAN", "starting_structure": "a calculated one from the Alexandria database"}, "values": {"r²SCAN_gap_without_the_coupling_eV": 3.36, "r²SCAN_gap_with_the_coupling_eV": 3.36, "valence_top_at": "near k = (0.4, 0.4, 0.4)", "conduction_bottom_at": "near k = (0.46, 0, 0)", "valence_spin_splitting_meV": 0, "conduction_spin_splitting_meV": 0}, "ground_state": {"method": "r²SCAN", "program": "dft", "energy_above_hull_meV_per_atom": 25, "magnetic_order": "none"}, "notes_on_the_results": {"notes": ["Without the coupling, neither edge is a threefold level that lies clear of the other bands, so no split-off energy is given.", "Spins at the valence edge: the band's two branches lie within 1 meV of each other. The edge is a valley away from the k-points at which time reversal makes them meet, so it has no linear coefficient.", "Spins at the conduction edge: the band's two branches lie within 1 meV of each other. The edge is a valley away from the k-points at which time reversal makes them meet, so it has no linear coefficient."]}, "run_times": {"this_property": ["r²SCAN+SOC single point with band energies (3 atoms, 7×7×7 k-mesh, with a search for the band edges over many further k-points): 9 s on 4 vCPUs (Intel Xeon)."]}}